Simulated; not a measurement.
{"formula": "Sc2AlVO6", "space_group": "R3", "property": "effective masses", "method": {"name": "r²SCAN+U without spin–orbit coupling or phonons, as the bare bands' conductivity masses, averaged over each edge's carriers at 300 K", "program": "The DFT code and BoltzTraP2 26.3.1"}, "notes": ["A carrier's mass is the harmonic mean over directions.", "The distance to the next band is the least at one k-point, among the states within 0.1 eV of the edge.", "The masses are averaged over magnetic domains.", "The moments are held in their order, which a real crystal may have lost at 300 K. Another order, even of nearly the same energy, can halve or double a heavy mass.", "These masses can depend strongly on the U, and with the same U two codes differed by a quarter in one of our tests. Real carriers in such a crystal may hop as small polarons, which are left out.", "The remaining notes are on the crystal's structure and ground state.", "In our tests on oxides, the gap in r²SCAN with a U missed measured ones by 0.5 eV on average, and was about as often too wide as too narrow.", "r²SCAN+U can choose the wrong magnetic order, or give one to a crystal that really has none."], "caution": "Some of these results are doubtful; see the notes after them.", "structure": {"cell": {"a": 5.133, "c": 13.593}, "sites": [["Sc", "3a", 0, 0, 0], ["Sc", "3a", 0, 0, 0.499], ["Al", "3a", 0, 0, 0.2116], ["V", "3a", 0, 0, 0.7123], ["O", "9b", 0.048, 0.3415, 0.2792], ["O", "9b", 0.0566, 0.695, 0.7834]], "relaxed_in": "r²SCAN+U (U = 1 eV on V)", "starting_structure": "a calculated one from the Alexandria database"}, "values": {"electron_mass_mₑ": 12, "electron_masses_by_direction_mₑ": {"in the ab plane": 27, "along c": 5.9}, "electron_density_of_states_mass_mₑ": 10, "effective_density_of_conduction_states_at_300_K_per_cm3": 8.5e+20, "distance_to_the_next_conduction_band_of_its_spin_eV": 0.94, "hole_mass_mₑ": 13, "hole_masses_by_direction_mₑ": {"in the ab plane": 14, "along c": 13}, "hole_density_of_states_mass_mₑ": 16, "effective_density_of_valence_states_at_300_K_per_cm3": 1.6e+21, "distance_to_the_next_valence_band_of_its_spin_eV": 0.03}, "ground_state": {"method": "r²SCAN+U", "program": "dft", "energy_above_hull_meV_per_atom": 51, "magnetic_order": "antiferromagnetic"}, "notes_on_the_results": {"notes": ["The gap of these bands, 1.53 eV, is well under HSE06's, 3.08, but HSE06 can overstate the gaps of such compounds, so either may be the nearer.", "The magnetic cell is twice as large as the crystal's primitive cell. That folds the bands, so the next band can be the same one, brought from another wavevector."], "on_the_method": {"known_error": "We have no test on magnets or on bands as narrow as its electrons' and holes', whose masses depend strongly on the functional and the U, and whose real carriers often hop as small polarons."}}, "run_times": {"this_property": ["r²SCAN+U single point with band energies, 5 runs (20 atoms, 256 k-points, spin-polarised): from 37 s (bands at 1 k-point) to 94 s (bands at 320 k-points) on 16 vCPUs (AMD EPYC), summing to 6.5 min.", "BoltzTraP2, band interpolation and Boltzmann transport (20 atoms, 6 bands, 396 irreducible k-points): 5 s on 4 vCPUs (AMD EPYC).", "Together these used 1.7 vCPU-hours."]}}